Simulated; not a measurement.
{"formula": "Am(HF)(BF4)2F", "space_group": "P2_1/m", "property": "refractive index and optical absorption", "method": {"name": "r²SCAN by independent particles, moved to HSE06's gap, without excitons, local fields, phonons or spin–orbit coupling", "program": "dft", "known_error": "We have no test on magnets, and in our tests on 54 other crystals with direct gaps over 1.2 eV, it missed the refractive index measured below the gap by 3% on average."}, "notes": ["Spin–orbit coupling, which is left out, splits a partly filled f shell, and may change the gap and this spectrum markedly.", "The onsets share the error of HSE06's gap. We have no test on such magnets, and in our tests on four magnetic dioxides of actinides HSE06 missed the measured gap by 0.3 eV on average.", "The remaining notes are on the crystal's structure and ground state.", "Nearly all the compounds of Am from which the hull is built are copies of like elements' compounds, so a missing competing phase is likelier than usual.", "A partly filled 5f shell has several states in r²SCAN, and a calculation can end in one that is up to 0.1 eV per atom above the lowest, with another gap and another ranking of the magnetic orders. In our tests against measurement, r²SCAN bound trivalent americium too weakly, by about 0.8 eV for each Am atom, and tetravalent by 0.4. So it can make americium divalent where it really isn't.", "The ground state's moments on americium are the spins alone, without the orbital moments that spin–orbit coupling brings. In trivalent americium, the usual kind, the orbital moment cancels the spin, so americium may really have no moment.", "r²SCAN puts the filled 5f levels of americium too high and the empty ones too low, so the real gap may be much wider than r²SCAN's, as it was by 1.5 to 2 eV in our tests of three dioxides.", "The ground state's two gaps alone don't show whether spin–orbit coupling has inverted the bands.", "With spin–orbit coupling a gap in r²SCAN is usually too narrow, unless the bands are inverted, so it needn't be nearer the real one than the gap without.", "r²SCAN can choose the wrong magnetic order, or give one to a crystal that really has none."], "caution": "Some of these results are doubtful; see the notes after them.", "structure": {"cell": {"a": 7.133, "b": 5.956, "c": 8.675, "beta": 113.04}, "sites": [["Am", "2e", 0.2338, 0.25, 0.1538], ["B", "2e", 0.4267, 0.25, 0.8095], ["B", "2e", 0.7418, 0.25, 0.5502], ["H", "2e", 0.9445, 0.25, 0.3597], ["F", "2a", 0, 0, 0], ["F", "2e", 0.2823, 0.25, 0.8841], ["F", "2e", 0.3365, 0.25, 0.6402], ["F", "2e", 0.5755, 0.25, 0.3958], ["F", "2e", 0.9225, 0.25, 0.5234], ["F", "2e", 0.9476, 0.25, 0.2496], ["F", "4f", 0.2644, 0.5583, 0.3583], ["F", "4f", 0.447, 0.5583, 0.1306]], "relaxed_in": "r²SCAN", "starting_structure": "a guess, made by putting other elements into another crystal's structure, with its cell estimated from like compounds, by learned potentials and a fit to DFT's volumes"}, "values": {"refractive_index_at_long_wavelengths": 1.41, "electronic_permittivity": 2.0, "refractive_index_at_589_nm": 1.42, "refractive_index_at_589_nm_by_polarisation": {"at 33° from c": 1.41, "along b": 1.43, "at 56° from a": 1.43}, "birefringence_at_long_wavelengths": 0.015, "birefringence_at_589_nm": 0.02, "abbe_number": 54, "onset_of_direct_absorption_at_1_per_μm_eV": 3.5, "onset_above_band_gap_eV": 0.0, "onset_of_direct_absorption_at_10_per_μm_eV": 3.77, "direct_absorption_at_589_nm_per_μm": 0, "efficiency_of_an_ideal_solar_cell_0.5_μm_thick_by_direct_absorption_percent": 1.0}, "ground_state": {"method": "r²SCAN", "program": "dft", "energy_above_hull_meV_per_atom": 0, "magnetic_order": "ferromagnetic", "kind_of_order_is_decided_in_this_method": false}, "notes_on_the_results": {"notes": ["Every transition is moved up by 2.92 eV, which makes the least direct gap 3.50 eV, as in HSE06. That is also its band gap.", "The transition across r²SCAN's least direct gap, at Γ, is forbidden or nearly so: its Kane energy 2|p|²/m is under 0.01 eV. No transition at that point up to 3.0 eV higher has a mean Kane energy of 1 eV.", "Some polarisation reaches 1 per μm at 3.50 eV, but from 4.42 to 6.85 eV none does, and only at 7.02 eV do they all. The first polarisation lies along b and the last perpendicular to the ab plane, 90° apart. In between, the strongest absorption falls back to 0.00 per μm, at 5.09 eV.", "Up to 10 eV, the mean ε₂, smoothed by 0.1 eV, has a peak of 0.35 at 3.8 eV.", "The shift exceeds the gap that it corrects, so the strength of the absorption near the edge is uncertain. Where that absorption is strong, the index is uncertain too, even at long wavelengths. In a magnet one shift for all transitions is crude, and those within an ion's own shell, which colour many such crystals, are missing. With Am, spin–orbit coupling could lower the edge by anything from almost nothing to about 1.2 eV, and no value from this spectrum is corrected for that. If p, d or f levels of Am form a band edge, spin–orbit coupling mixes them, which can brighten a weak or forbidden transition, though not one that parity forbids, and can shrink the spread between polarisations. r²SCAN misplaces the f levels of Am, so the transitions from or to them are unreliable.", "A weaker band lies below the main absorption, and the onset at 1 per μm may be either's.", "The remaining notes are on the crystal's structure and ground state.", "The magnetic order is undecided, since the lowest states are too close to rank with confidence."]}, "run_times": {"this_property": ["HSE06 single point with band energies, 2 runs (28 atoms, 24 k-points, bands at 4 k-points, spin-polarised): 20 to 21 min each on 16 vCPUs (Intel Xeon).", "PBEsol+U single point, 2 runs (28 atoms, 8 k-points, spin-polarised): 48 s to 2.2 min each on 4 vCPUs (Intel Xeon).", "PBEsol+U search for the lowest filling of the orbitals (28 atoms, 8 k-points, spin-polarised, light settings): 3.9 min on 4 vCPUs (Intel Xeon).", "r²SCAN single point with independent-particle optics, 2 runs (28 atoms, 120 k-points, spin-polarised): 96 s (1 k-point for the optics, 59 empty bands) and 23 min (101 empty bands, k·p interpolation between the k-points) on 16 vCPUs (Intel Xeon).", "Together these used 18 vCPU-hours."]}}